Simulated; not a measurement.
{"formula": "NiIr8", "space_group": "I4/mmm", "property": "optical response and colour of a metal", "method": {"name": "r²SCAN", "program": "dft", "known_error": "In our tests on 21 metals, its reflectance near 633 nm missed the measured one by 4 percentage points in the median, but by 19 to 28 in copper, TiN and AuAl₂, and in an earlier test by 38 in VN."}, "notes": ["The spectrum is that of independent particles, without local fields or spin–orbit coupling. The free electrons' damping isn't calculated, but taken as 0.1 eV. The transitions between bands are smeared by 0.1 eV, and their lifetimes, which would smooth peaks and dips, are left out.", "A reflectance is a flat surface's at normal incidence, and the colour is that of its mirror reflection in daylight. They and ε are means over polarisations. The film is free-standing and has that mean ε, and the sunlight is AM1.5G. The sphere is far smaller than the wavelength, and a value for a range is a mean over photon energy.", "The lowest plasmon is taken as the first energy at which ε₁ rises through zero with an ε₂ under 2, or under 5 if that zero is sharp."], "structure": {"cell": {"a": 8.09, "c": 3.816}, "sites": [["Ni", "2a", 0, 0, 0], ["Ir", "8h", 0.3329, 0.3329, 0], ["Ir", "8i", 0.3329, 0, 0]], "relaxed_in": "r²SCAN", "starting_structure": "a calculated one from the Alexandria database"}, "values": {"unscreened_plasma_energy_of_free_electrons_eV": 6.09, "least_unscreened_plasma_energy_over_polarisations_eV": 6.0, "polarisation_of_plasmon_and_onset": "none, as they are those of the mean ε", "lowest_plasmon_eV": null, "interband_onset_eV": null, "reflectance_percent": {"450 nm": 73, "550 nm": 76, "633 nm": 76, "650 nm": 76}, "permittivity_at_633_nm": {"ε1": -25, "ε2": 38}, "interband_ε2": {"0.5 eV": 295, "0.75 eV": 135, "1 eV": 70, "1.25 eV": 52, "1.5 eV": 45, "2 eV": 37, "3 eV": 19, "5 eV": 6.4}, "plasmonic_quality_−ε1/ε2_at_633_nm": 0.66, "colour_CIELAB": {"L*": 90, "a*": -1, "b*": 2, "C*": 2}, "sunlight_absorbed_by_an_opaque_piece_percent": 20, "daylight_through_a_10_nm_film_percent": 9, "width_of_hyperbolic_range_eV": 0.0, "absorption_of_a_small_sphere_in_water_um2_per_um3": {"400 to 700 nm": 7.3, "700 to 1350 nm": 1.8}, "mean_interband_ε2_from_800_to_2500_nm": 99}, "ground_state": {"method": "r²SCAN", "program": "dft", "energy_above_hull_meV_per_atom": 33, "magnetic_order": "none"}, "notes_on_the_results": {"notes": ["The free electrons' plasma energy is 6.09 eV (6.0 across c and 6.3 along c). The mean ε₁ first rises through zero at 8.03 eV, but with an ε₂ of 3.2 that is too damped to count as a plasmon. With such a loss a zero counts only if its width is under a fifth of its energy, and this one's width is 3.60 eV. The mean ε has no plasmon up to 24 eV.", "The mean ε₂ of the transitions between bands is already over 1 at 0.3 eV, the lowest energy that is looked at, so no onset is given.", "The absorption of a small sphere of it in water has no strong, clear peak between 0.5 and 5 eV, but rises to 48 μm² per μm³ by 5 eV. The sphere's plasmon needs ε₁ near −3.5 and a small ε₂."]}, "run_times": {"this_property": ["r²SCAN single point with independent-particle optics (9 atoms, 648 k-points, 85 empty bands): 28 min on 4 vCPUs (AMD EPYC)."]}}